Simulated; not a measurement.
{"formula": "Ca5Zn4", "space_group": "P2_1/c", "property": "Bader charges", "method": {"name": "r²SCAN, with Bader's analysis of the density", "program": "our DFT code", "known_error": "In our tests on over 100 crystals, our DFT code's and VASP's mean charges of an element differed by 0.01 e in the median, and by about 0.3 e at most, in perchlorates, where our DFT code's match a calculation with all the electrons."}, "notes": ["Sites are numbered by element in the order of the structure's list, and are given only where an element's atoms differ by 0.05 e or more.", "A Bader charge is not an oxidation state: in a salt it's usually smaller, and in an alloy it also counts how the atoms share the space.", "Our own script averages the atoms' charges, and gives any maximum of the density on a bond between two like atoms of a non-metal or metalloid to those atoms.", "Electrons between the atoms, as in an electride, count as an atom's unless the density has a maximum there."], "structure": {"cell": {"a": 8.215, "b": 8.044, "c": 7.938, "beta": 106.28}, "sites": [["Ca", "2a", 0, 0, 0], ["Ca", "4e", 0.2654, 0.1797, 0.7482], ["Ca", "4e", 0.3051, 0.6755, 0.9154], ["Zn", "4e", 0.0057, 0.6131, 0.1125], ["Zn", "4e", 0.4163, 0.0239, 0.1102]], "relaxed_in": "r²SCAN", "starting_structure": "a calculated one from the Open Quantum Materials Database"}, "values": {"mean_charges_e": {"Ca": 1.29, "Zn": -1.62}, "charges_of_unlike_sites_e": {"Ca1": 1.23, "Ca2": 1.28, "Ca3": 1.33, "Zn1": -1.53, "Zn2": -1.7}, "mean_basin_volumes_Å3": {"Ca": 17.3, "Zn": 41.3}}, "ground_state": {"method": "r²SCAN", "program": "our DFT code", "energy_above_hull_meV_per_atom": 26, "magnetic_order": "none"}, "run_times": {"this_property": ["Our DFT code, r²SCAN single point with Bader charges (18 atoms, 180 k-points): 32 s on 16 vCPUs (Intel Xeon)."]}}